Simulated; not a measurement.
{"formula": "Sc5Ga3", "space_group": "P6_3/mcm", "property": "relaxed structure and ground state", "method": {"name": "rev-vdW-DF2", "program": "VASP 6.6.1", "in_general": "The crystal is relaxed with density functional theory in VASP, a plane-wave PAW code, using rev-vdW-DF2, a nonlocal van der Waals functional, with spin. DFT starts from a learned potential's guess (PET-MAD or PET-OMat) where that lies near the starting structure, and from the starting structure too where the guess goes far. A few collinear magnetic orders are tried wherever a moment survives, and the relaxation keeps the starting symmetry unless such an order lowers it. All this is at 0 K, for perfectly ordered crystals, without zero-point energy, spin–orbit coupling or a Hubbard U. VASP gives the energies, forces and stresses, and our own optimiser moves the atoms and the cell, with the stress corrected for the finite cutoff."}, "structure": {"cell": {"a": 8.049, "c": 5.895}, "sites": [["Sc", "4d", "1/3", "2/3", 0], ["Sc", "6g", 0.2398, 0, 0.25], ["Ga", "6g", 0.6002, 0, 0.25]], "relaxed_in": "rev-vdW-DF2", "starting_structure": "a calculated one from the Materials Project", "before_relaxation": {"space_group": "P6_3/mcm", "cell": {"a": 8.092, "c": 5.948}, "sites": [["Sc", "4d", "1/3", "2/3", 0], ["Sc", "6g", 0.2447, 0, 0.25], ["Ga", "6g", 0.603, 0, 0.25]]}}, "values": {"volume_Å3_per_atom": 20.67, "density_g_per_cm3": 4.36, "formation_energy_eV_per_atom": -0.54, "band_gap_eV": 0.0, "magnetic_order": "none"}, "notes_on_the_results": {"notes": ["Relaxed Sc₅Ga₃: space group P6_3/mcm, 16 atoms in the primitive cell, 20.67 Å³ per atom, 4.36 g/cm³", "Neighbours: Sc1 has 6 Ga at 2.87 Å and 8 Sc (2 at 2.95 and 6 at 3.46 Å). Sc2 has 5 Ga (2 at 2.81, 1 at 2.90 and 2 at 3.22 Å) and 10 Sc (2 at 3.34, 4 at 3.46 and 4 at 3.52 Å). Ga has 9 Sc at 2.81 to 3.22 Å. The shortest Ga–Ga distance is 3.36 Å.", "Formation energy: −0.540 eV per atom, from hcp Sc (space group P6_3/mmc) and α-Ga (space group Cmce).", "Magnetism: no moments. No lower state came from starting with parallel or opposed spins.", "Band gap (rev-vdW-DF2): none, so it is a metal. The density of states at the Fermi level, averaged over about 0.1 eV, is 1.30 per eV per atom."]}, "run_times": {"this_calculation": ["The learned potential PET-MAD, first guess at the structure, which DFT may not use (16 atoms): 12 s on 4 vCPUs (Intel Xeon).", "VASP, rev-vdW-DF2 single point, 10 runs: from 68 s (16 atoms, 96 k-points, light settings) to 21 min (32 atoms, 48 k-points, spin-polarised, light settings) on 32 vCPUs, summing to 47 min.", "The learned potential PET-OMat, finite-difference Hessian to precondition DFT's relaxation (16 atoms): 9 s on 4 vCPUs (AMD EPYC).", "VASP, rev-vdW-DF2 relaxation (16 atoms, 80 k-points, 5 steps): 6.5 min on 32 vCPUs (Intel Xeon).", "VASP, rev-vdW-DF2 single point with band energies (16 atoms, 175 k-points, bands at 64 k-points): 5.4 min on 32 vCPUs (AMD EPYC).", "Together these used 31 vCPU-hours."]}}